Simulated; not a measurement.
{"formula": "Sr2NiMoO6", "space_group": "I4/m", "property": "altermagnetism and spin splitting", "method": {"name": "r²SCAN+U (U = 2.4 eV on Ni and 2.7 eV on Mo)", "program": "dft", "known_error": "Its classing of a given order agreed with a second analysis for all 137 antiferromagnets in our tests, so it is as sure as the calculated order and structure."}, "notes": ["In the calculated order, spins are opposed in half of the Ni–Ni pairs at 5.54 Å and in half at 5.58 Å. The real crystal's pattern can be another.", "The remaining notes are on the crystal's structure and ground state.", "In our tests on oxides of divalent Mn or Ni, the gap in r²SCAN with a U was mostly too narrow, by up to 1.8 eV.", "r²SCAN+U can choose the wrong magnetic order, or give one to a crystal that really has none."], "values": {"is_altermagnet": false, "largest_spin_moment_within_a_sphere_μB": 1.7}, "measured": ["Measured: ordered moment 1.92 μB (for Ni, 2 K, neutron powder diffraction)."], "structure": {"cell": {"a": 5.541, "c": 7.948}, "sites": [["Sr", "4d", 0, 0.5, 0.25], ["Ni", "2a", 0, 0, 0], ["Mo", "2b", 0, 0, 0.5], ["O", "4e", 0, 0, 0.2589], ["O", "8h", 0.2228, 0.2949, 0]], "relaxed_in": "r²SCAN+U (U = 2.4 eV on Ni and 2.7 eV on Mo)", "starting_structure": "a measured one from the Crystallography Open Database"}, "ground_state": {"method": "r²SCAN+U", "program": "dft", "energy_above_hull_meV_per_atom": 0, "magnetic_order": "antiferromagnetic"}, "notes_on_the_results": {"notes": ["It isn't an altermagnet, since a translation takes one spin's atoms to the other's, which makes the two spins' bands the same at every k-point. None of the orders that were searched is one."]}}